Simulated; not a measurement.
{"formula": "RuP", "space_group": "Pnma", "property": "pair of antisites", "of": {"defect": "P and Ru on each other's sites", "charge": 0}, "method": {"name": "r²SCAN supercell, relaxed in a fixed cell", "program": "dft", "known_error": "It wasn't checked against measurement; in our tests larger cells changed it by up to 0.52 eV, and may change it by more where the two atoms aren't neighbours or leave their sites."}, "notes": ["Two nearby atoms of unlike elements, from among P and Ru, were exchanged in an antiferromagnetic supercell of 64 atoms that repeats every 10.4 Å, and all atoms were relaxed in the fixed cell."], "caution": "The crystal's structure or ground state is in some doubt; see the notes after the results.", "values": {"energy_to_exchange_two_nearby_atoms_eV": 4.37}, "structure": {"cell": {"a": 5.527, "b": 3.187, "c": 6.121}, "sites": [["Ru", "4c", 0.0109, 0.25, 0.2068], ["P", "4c", 0.3101, 0.25, 0.9338]], "relaxed_in": "r²SCAN", "starting_structure": "a calculated one from the Materials Project"}, "ground_state": {"method": "r²SCAN", "program": "dft", "energy_above_hull_meV_per_atom": 0, "magnetic_order": "antiferromagnetic"}, "notes_on_the_results": {"notes": ["The cheapest pair is P–Ru (2.35 Å), whose exchange takes 4.37 eV.", "The mean distance to the atoms that were nearest to each site goes from 2.43 to 2.54 Å with Ru on P's site (1 P and 5 Ru, which end at 2.20 to 2.69 Å) and from 2.43 to 2.55 Å with P on Ru's site (1 Ru and 5 P, which end at 2.16 to 3.00 Å). Those atoms are each site's nearest before the swap, and needn't be so afterwards. The only distance that shortens by 0.4 Å or more, to under 3.6 Å, is P–Ru, from 2.81 to 2.40 Å.", "It has a net moment of 0.14 μB.", "A learned potential (PET-OMat) gave DFT its first guesses, and found no other low minimum by pushing the atoms around this pair, leaving aside any in which it goes back. Also relaxed: P–Ru (2.46 Å) from a pushed guess, 0.07 eV higher; P–Ru (2.46 Å) from its first guess, 0.24 eV higher; P–Ru (2.33 Å), 0.62 eV higher; P–Ru (2.54 Å), 0.67 eV higher. Part of that comparison is only on the relaxation's coarser k-points. The relaxation kept any symmetry that the pair has, which may be all that stops its atoms from going back.", "The remaining notes are on the crystal's structure and ground state.", "DFT often gives a metal weak moments that the real one lacks, so this one's may not be real."]}, "run_times": {"this_property": ["The learned potential PET-OMat, relaxations of a supercell with an antisite pair (64 atoms, 4 defect positions): 53 s on 16 vCPUs (AMD EPYC).", "r²SCAN relaxation in a fixed cell, 7 runs (64 atoms, 3×3×3 k-mesh, spin-polarised): from 3.2 min (7 steps) to 10 min (12 steps) on 16 vCPUs (AMD EPYC), summing to 47 min.", "r²SCAN single point, 15 runs (spin-polarised): from 21 s (8 atoms, 1,536 k-points) to 9.6 min (64 atoms, 192 k-points) on 16 vCPUs (AMD EPYC), summing to 41 min.", "r²SCAN single point (8 atoms, 216 k-points, spin-polarised): 18 s on 4 vCPUs (AMD EPYC).", "Together these used 24 vCPU-hours.", "Its runs, timed or not, include those on the perfect crystal."]}}